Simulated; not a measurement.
{"formula": "Ru5Ga6", "space_group": "Immm", "property": "relaxed structure and formation energy", "method": {"name": "r²SCAN", "program": "dft", "known_error": "On alloys and other crystals with few anions or none in our tests, it missed measured formation enthalpies by 0.05 eV per atom and volumes by 1.5% on average. Its competing phases and elements may have used any of our builds. Put on one zero, their energies agreed within 0.13 meV per atom in nine of ten, but about one magnetic run in fifty ended in another state."}, "notes": ["A learned potential took the relaxation's first steps, and DFT finished it. No distortion of lower symmetry was looked for, except any that an order of spins or orbitals brings, so the crystal may be unstable against one.", "The hull is built from a list of measured and predicted phases of these elements, in the same method. Most of those were relaxed by a learned potential and then loosely by DFT, which in a few left the potential's cell as it was.", "In our tests the cohesive energies of 22 transition metals missed by 0.4 eV per atom on average, and a compound carries its elements' errors in proportion.", "The states at the Fermi level are averaged over about 0.1 eV.", "A label such as Ru1 counts that element's sites, in the structure's order.", "The formation energy is relative to hcp Ru and α-Ga.", "Our list of phases has no other structure of this formula, so none was compared."], "structure": {"cell": {"a": 4.196, "b": 6.004, "c": 12.551}, "sites": [["Ru", "2a", 0, 0, 0], ["Ru", "4i", 0, 0, 0.3375], ["Ru", "4j", 0.5, 0, 0.1663], ["Ga", "4h", 0, 0.2481, 0.5], ["Ga", "8l", 0, 0.2524, 0.1645]], "relaxed_in": "r²SCAN", "before_relaxation": {"source": "a calculated one from the Alexandria database", "space_group": "Immm", "cell": {"a": 4.24, "b": 6.051, "c": 12.711}, "sites": [["Ru", "2a", 0, 0, 0], ["Ru", "4i", 0, 0, 0.3362], ["Ru", "4j", 0.5, 0, 0.1647], ["Ga", "4h", 0, 0.2447, 0.5], ["Ga", "8l", 0, 0.2536, 0.1641]]}}, "values": {"formation_energy_eV_per_atom": -0.303, "energy_above_hull_meV_per_atom": 56, "cohesive_energy_eV_per_atom": 4.71, "band_gap_eV": 0.0, "states_at_fermi_level_per_eV_per_atom": 0.64, "unenhanced_sommerfeld_coefficient_mJ_per_K2_per_mol_of_atoms": 1.5, "density_g_per_cm3": 9.7, "volume_Å3_per_atom": 14.37, "magnetic_order": "none", "dimensions_of_bonding": 3, "is_polar": false, "nearest_neighbours_Å": {"Ru–Ga": 2.53}, "neighbours": {"Ru1": "8 Ga (4 at 2.56 and 4 at 2.59 Å) and 4 Ru at 2.96 Å [distorted cuboctahedron]", "Ru2": "8 Ga (2 at 2.53, 4 at 2.57 and 2 at 2.65 Å) and 4 Ru at 3.00 Å [distorted anticuboctahedron]", "Ru3": "8 Ga (2 at 2.58 and 6 at 2.59 Å) and 6 Ru (2 at 2.96 and 4 at 3.00 Å)", "Ga1": "6 Ru (2 at 2.53, 2 at 2.58 and 2 at 2.59 Å) and 6 Ga (4 at 2.94, 1 at 2.98 and 1 at 3.03 Å)", "Ga2": "7 Ru at 2.56 to 2.65 Å and 6 Ga at 2.94 to 3.03 Å"}, "lowest_mixture_of_other_formulas": [{"formula": "RuGa2", "space_group": "Fddd", "share_of_atoms": 0.818, "formation_energy_eV_per_atom": -0.439, "structure_is_from": "the Materials Project"}, {"formula": "Ru", "share_of_atoms": 0.182}], "energy_above_that_mixture_meV_per_atom": 56}, "notes_on_the_results": {"notes": ["No lower state came from starting with parallel or opposed spins."]}, "run_times": {"relaxation_and_ground_state": ["The learned potential PET-MAD, first guess at the structure, which DFT may not use (11 atoms): 20 s on 4 vCPUs (Intel Xeon).", "r²SCAN single point, 10 runs (11 atoms): from 11 s (192 k-points, light settings) to 32 s (192 k-points, spin-polarised, light settings) on 4 vCPUs (Intel Xeon), summing to 3.7 min.", "r²SCAN single point (22 atoms, 96 k-points, spin-polarised, light settings): 11 s on 16 vCPUs (AMD EPYC).", "r²SCAN relaxation, 2 runs (11 atoms): 12 s (243 k-points, 6 steps) and 20 s (540 k-points, 4 steps) on 16 vCPUs (Intel Xeon).", "r²SCAN single point with band energies (11 atoms, 320 k-points, bands at 233 k-points): 11 s on 16 vCPUs (AMD EPYC).", "Together these used 31 vCPU-minutes."]}}